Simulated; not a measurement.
{"formula": "C6H10O5", "space_group": "C2", "property": "refractive index and optical absorption", "method": {"name": "r²SCAN+rVV10 by independent particles, moved to HSE06's gap, without excitons, local fields, phonons or spin–orbit coupling", "program": "dft", "known_error": "In our tests on three crystals of molecules or rare-gas atoms the refractive index was 6 to 9% too high, partly because their relaxed cells are denser than the measured ones."}, "notes": ["The onsets rest on HSE06's gap, which is too narrow in such crystals, and leave out excitons, which lower a real edge and so take back much of that error, or reverse it. In our two tests, that gap lay 0.3 and 0.4 eV above the measured edge of absorption.", "Coordinates of k are in the reciprocal axes of the conventional cell.", "The remaining notes are on the crystal's structure and ground state.", "In a crystal of molecules, the gap in r²SCAN+rVV10 was typically 35 to 45% narrower than by G₀W₀ in our tests."], "structure": {"cell": {"a": 18.369, "b": 5.727, "c": 6.3, "beta": 92.66}, "sites": [["C", "4c", 0.1117, 0, 0.1983], ["C", "4c", 0.1256, 0.6581, 0.6285], ["C", "4c", 0.1267, 0.6012, 0.3905], ["C", "4c", 0.1304, 0.4492, 0.7739], ["C", "4c", 0.1624, 0.8157, 0.2905], ["C", "4c", 0.1908, 0.8244, 0.6549], ["H", "4c", 0.0197, 0.643, 0.314], ["H", "4c", 0.057, 0.9208, 0.5805], ["H", "4c", 0.0541, 0.2461, 0.3326], ["H", "4c", 0.0825, 0.3387, 0.745], ["H", "4c", 0.0815, 0.9257, 0.0601], ["H", "4c", 0.1318, 0.5062, 0.939], ["H", "4c", 0.1446, 0.1451, 0.143], ["H", "4c", 0.164, 0.4548, 0.3737], ["H", "4c", 0.179, 0.3462, 0.7471], ["H", "4c", 0.1994, 0.7637, 0.1687], ["O", "4c", 0.0598, 0.5321, 0.292], ["O", "4c", 0.0624, 0.788, 0.68], ["O", "4c", 0.0632, 0.0779, 0.3538], ["O", "4c", 0.2075, 0.914, 0.4655], ["O", "4c", 0.2233, 0.8821, 0.8172]], "relaxed_in": "r²SCAN+rVV10", "starting_structure": "a measured one from the Crystallography Open Database"}, "values": {"refractive_index_at_long_wavelengths": 1.59, "electronic_permittivity": 2.52, "refractive_index_at_589_nm": 1.6, "refractive_index_at_589_nm_by_polarisation": {"along b": 1.57, "at 16° from a": 1.58, "at 19° from c": 1.65}, "birefringence_at_long_wavelengths": 0.075, "birefringence_at_589_nm": 0.08, "abbe_number": 71, "onset_of_direct_absorption_at_1_per_μm_eV": 6.1, "onset_above_band_gap_eV": 0.1, "onset_of_direct_absorption_at_10_per_μm_eV": 6.96, "direct_absorption_at_589_nm_per_μm": 0, "efficiency_of_an_ideal_solar_cell_0.5_μm_thick_by_direct_absorption_percent": 0.0}, "ground_state": {"method": "r²SCAN+rVV10", "program": "dft", "energy_above_hull_meV_per_atom": 200, "magnetic_order": "none"}, "notes_on_the_results": {"notes": ["Every transition is moved up by 1.33 eV, which makes the least direct gap 5.99 eV, as in HSE06. That is also its band gap.", "The transition across r²SCAN+rVV10's least direct gap, at the zone-boundary point k = (0, 0, 0.5), is weak: its Kane energy 2|p|²/m is 0.06 eV, as a mean over polarisations. The first transition at that point whose mean Kane energy is 1 eV or more lies 2.27 eV higher.", "Some polarisation reaches 1 per μm at 6.02 eV, and at 6.23 eV all of them do, a spread of 0.21 eV. The first polarisation lies at 17° from a and the last along b, 90° apart.", "Up to 13 eV, the mean ε₂, smoothed by 0.1 eV, has peaks of 0.53 at 7.2 eV, 1.0 at 8.1 eV and 1.9 at 10.7 eV."]}, "run_times": {"this_property": ["HSE06 single point with band energies (42 atoms, 15 k-points, bands at 5 k-points): 24 s on 16 vCPUs (Intel Xeon).", "r²SCAN+rVV10 single point with independent-particle optics (42 atoms, 60 k-points, 154 bands, k·p interpolation between the k-points): 43 s on 16 vCPUs (Intel Xeon).", "r²SCAN+rVV10 single point with independent-particle optics (42 atoms, 60 k-points, 1 k-point for the optics, 64 empty bands): 19 s on 16 vCPUs (Intel Xeon).", "Together these used 23 vCPU-minutes."]}}